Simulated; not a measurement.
{"formula": "Lu", "space_group": "P6_3/mmc", "property": "the elastic constants, and the bulk, shear and Young's moduli, in a hybrid", "method": {"name": "small strains in a hybrid, starting from the crystal as relaxed in B3LYP", "program": "dft", "run_in": "B3LYP", "in_general": "The crystal is strained slightly along each independent direction, in the hybrid that relaxed it and its own magnetic order. Each cell's atoms are relaxed on a coarse k-mesh, and r²SCAN's change of stress on a fine one corrects for that, except in a magnetic or correlated insulator, or where a strain nearly closes r²SCAN's gap. The moduli are Hill's means at 0 K. The DFT code relaxes the crystal and each strained cell's atoms, and gives the stresses. Our own scripts combine them and fit the constants."}, "caution": "Some of these results are doubtful; see the notes after them.", "structure": {"cell": {"a": 3.541, "c": 5.639}, "sites": [["Lu", "2c", "1/3", "2/3", 0.25]], "relaxed_in": "B3LYP", "starting_structure": "a measured one from the Crystallography Open Database"}, "values": {"bulk_modulus_in_GPa": null, "shear_modulus_in_GPa": null, "Young's_modulus_in_GPa": null}, "notes_on_the_results": {"notes": ["There are no reliable elastic constants in B3LYP. A strained cell lies 1.5 meV per atom higher than it would if its stress were linear in the strain, so the stresses give no reliable elastic constants. That can happen where a strain lets an open shell's orbitals or spins settle into another state, or where the crystal is near an instability.", "A linear fit to the stresses all the same gives, in GPa, C₁₁ = 94.0, C₁₂ = 32.1, C₁₃ = 18.0, C₃₃ = 59.3, C₄₄ = 20.8 (atoms relaxed under strains of about 2%, x along a and y in the plane of a and b, averaged over magnetic domains). Hill's mean of those gives a bulk modulus of 41.1 GPa and a shear modulus of 25.9 GPa. These numbers may be far off, and don't count as results."]}, "run_times": {"this_calculation": ["r²SCAN relaxation in a fixed cell for the elastic constants, 5 runs (4 atoms, 3,087 k-points, spin-polarised, 3 steps): 78 s to 6.9 min each on 16 vCPUs, summing to 21 min.", "B3LYP relaxation in a fixed cell for the elastic constants, 5 runs (4 atoms, 98 k-points, spin-polarised): from 3.0 min (2 steps) to 16 min (12 steps) on 16 vCPUs (AMD EPYC), summing to 41 min.", "r²SCAN single point for the elastic constants, 9 runs (4 atoms, spin-polarised): from 18 s (98 k-points) to 61 s (144 k-points) on 4 vCPUs (AMD EPYC), summing to 5.6 min.", "r²SCAN single point for the elastic constants, 5 runs (4 atoms, 3,087 k-points, spin-polarised): 59 s to 4.8 min each on 16 vCPUs (AMD EPYC), summing to 14 min.", "B3LYP single point for the elastic constants, 4 runs (4 atoms, 144 k-points, spin-polarised): 4.2 to 11 min each on 16 vCPUs, summing to 27 min.", "Together these used 28 vCPU-hours."]}}